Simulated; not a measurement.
{"formula": "BiS", "space_group": "Pnma", "property": "orbital make-up of the electronic states", "method": {"name": "r²SCAN+rVV10, with Löwdin's projections of the states", "program": "our DFT code", "known_error": "In our tests on 61 crystals, our DFT code and VASP agreed within 0.05 eV on a centre and 1 point on a share nine times in ten, but another choice of orbitals often changes a share by 10 to 60% of itself, and typically moves a centre by 0.1 eV, or by 0.3 for an early metal's d and 0.7 for a metal's p."}, "notes": ["Our DFT code projects the states on free atoms' orbitals, made orthogonal by Löwdin's method, and our own script averages over energy, so counts and shares are approximate.", "A shell's centre is the mean energy of the middle 80% of its filled states, over all its element's atoms, and its marks are the means around their 10% and 90% points. Its count includes its share of the bonds, so a formally empty shell has one too.", "Energies are from the valence-band top, and states are counted down to −17 eV. A shell may have gaps between its marks, so its centre is a mean and needn't be a level. Weight in a distant band can pull a mark far out, and the centre too.", "The shares of the highest filled and the lowest empty state are means over any states that are degenerate with them. Those within 0.3 eV can differ, since a flatter band nearby can outweigh that state.", "The rest of the states lies in shells that aren't named, such as most elements' outer s, or in no orbital, as between the atoms.", "These states are calculated without spin–orbit coupling, which would split Bi 6p, and could mix or swap the make-up of the band edges.", "The remaining notes are on the crystal's structure and ground state.", "Without spin–orbit coupling, the gap in r²SCAN+rVV10 of a compound of Pb, Bi or Po can be far wider than the real one, as it is in PbTe and Bi₂Te₃.", "With spin–orbit coupling a gap in r²SCAN+rVV10 is usually too narrow, so it needn't be nearer the real one than the gap without."], "caution": "The crystal's structure or ground state is in some doubt; see the notes after the results.", "values": {"filled_shells": {"Bi 6s": {"electrons_per_atom": 1.9, "centre_eV": -10.72, "lower_mark_eV": -14.1, "upper_mark_eV": -5.3}, "Bi 6p": {"electrons_per_atom": 2.5, "centre_eV": null, "lower_mark_eV": null, "upper_mark_eV": -0.8}, "S 3p": {"electrons_per_atom": 4.7, "centre_eV": -3.09, "lower_mark_eV": -6.0, "upper_mark_eV": -1.4}}, "shares_within_0.3_eV_of_the_valence_band_top_percent": {"S 3p": 47, "Bi 6p": 46, "Bi 6s": 3, "the rest": 3}, "shares_within_0.3_eV_of_the_conduction_band_bottom_percent": {"Bi 6p": 69, "S 3p": 12, "Bi 6s": 3, "the rest": 16}, "shares_of_the_highest_filled_state_percent": {"S 3p": 52, "Bi 6p": 42, "Bi 6s": 3, "the rest": 3}, "shares_of_the_lowest_empty_state_percent": {"Bi 6p": 69, "S 3p": 8, "Bi 6s": 2, "the rest": 20}}, "structure": {"cell": {"a": 7.146, "b": 7.852, "c": 7.847}, "sites": [["Bi", "4c", 0.0434, 0.25, 0.0623], ["Bi", "4c", 0.1515, 0.25, 0.6008], ["S", "8d", 0.2103, 0.0213, 0.8397]], "relaxed_in": "r²SCAN+rVV10", "starting_structure": "a calculated one from the Alexandria database"}, "ground_state": {"method": "r²SCAN+rVV10", "program": "our DFT code", "energy_above_hull_meV_per_atom": 117, "magnetic_order": "none"}, "notes_on_the_results": {"notes": ["Part of Bi 6p lies far down, among the s bands, which pull its lower mark down to −10.6 eV, and can pull its centre too, which comes out at −3.68 eV, so neither is given as a value.", "The remaining notes are on the crystal's structure and ground state.", "Another structure of this formula, one built by analogy with a form of BiSe, in space group P-3m1, lies 77 meV per atom below the crystal."]}, "run_times": {"this_property": ["Our DFT code, r²SCAN+rVV10 single point with density of states (16 atoms, 4×4×4 k-mesh, 392-point k-mesh for the density of states): 51 s on 16 vCPUs (Intel Xeon)."]}}